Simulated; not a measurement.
{"material": "K₀.₅Na₀.₅TaO₃/AgTaO₃ on K₀.₅Na₀.₅TaO₃(001)", "family": "junctions of perovskite oxides", "design": {"substrate": "K0.5Na0.5TaO3", "face": "001", "first": "K0.5Na0.5TaO3", "second": "AgTaO3"}, "junction": "K₀.₅Na₀.₅TaO₃/AgTaO₃ on K₀.₅Na₀.₅TaO₃(001)", "structure": "perovskite", "substrate": "K₀.₅Na₀.₅TaO₃", "face": "(001)", "method": {"program": "dft", "version": "0.2.0 for most permittivities and relaxations of superlattices", "settings": "PAW at 520 eV. Each layer is relaxed in r²SCAN as a strained bulk crystal. Its band edges are those of a dielectric-dependent hybrid, which is PBE0 with its share of exact exchange set once to the inverse of the layer's electronic permittivity in r²SCAN. r²SCAN adds the shifts from a finer k-mesh and from spin–orbit coupling. The potentials at the atoms of an r²SCAN superlattice line up the two layers, whose middles are held while the interfaces relax, and the barriers are the mean of its two interfaces'."}, "check_against_measurements": {"summary": "The barrier for holes was compared with five measured junctions (Schafranek et al., 2011; Treske et al., 2015; Baniecki et al., 2017; Kim et al., 2019; Hoffmann et al., 2026), which are too few for a verdict. Two of the five are photoemission values that their authors think 0.3 and 0.4 eV too small, and two more junctions were left out since laboratories disagree. Its mean error was 0.58 eV in a value, more than the measured values' mean size of 0.34 eV, and 0.43 eV in a change between two junctions, which beats predicting no change (0.73 eV) only through one of the five. Two barriers calculated as 1.1 eV were measured as 0.16 and 0.30 eV, and one calculated as −0.54 eV as 0.15 eV. HSE06, which hadn't been chosen beforehand, did better on the same five, with 0.37 eV in a value and 0.16 eV in a change. The barrier for electrons did worse than predicting no change, with a mean error of 1.2 eV on six junctions, whose values were derived from valence offsets and gaps, or from tunnelling fits that their authors call underestimates (Kim et al., 2017 and 2019; Cho et al., 2021). Alloys and the gaps are unchecked.", "properties": {"barrier for holes": {"bar": "missed, with too few cases, an error in a change of 0.43 eV, against a bar of 0.35 and 0.73 for predicting no change, and an error in a value of 0.58 eV, against a bar of 0.17", "least_change_taken_as_resolved": "0.75 eV"}}, "failed": {"barrier for electrons": "an error in a change of 0.83 eV, against a bar of 0.13 and 0.27 for predicting no change"}}, "warnings": "An alloy is one small ordered cell, the interfaces are undoped, and the atoms don't vibrate. Whether a layer could be grown, or would relax its strain, separate or take another structure, is untested. Each bulk layer keeps a centre of inversion, so a ferroelectric is calculated unpolarised. The superlattice's free planes can polarise. In five junctions with a titanate, barring their moves in the plane changed the r²SCAN line-up by up to 0.05 eV. Relaxed in the DFT code's r²SCAN, eleven alloys' lattice constants lay from 0.1% below to 0.8% above the interpolated ones, so an alloy's strains can be out by that much. Two B cations in equal amounts are in rock-salt order, whose gap may be far from a random alloy's. The layers share an AO plane at one interface and a BO₂ plane at the other, and the barriers are the mean of the two. Those planes leave no charge even where the cations' valences differ, so any electron gas is left out.", "definitions": "The barrier for electrons is the second layer's conduction edge less the first's, and that for holes is the first's valence edge less the second's. Of the four methods, the last is the result, and the only one that the check against measurements speaks of. The substrate only sets the lattice in the plane. Strain is positive under tension, against a lattice that in an alloy is interpolated linearly between calculated ones.", "barriers_from_the_first_layer_into_the_second_eV": {"r²SCAN": {"electrons": 0.067, "holes": -0.486}, "HSE06": {"electrons": 0.089, "holes": -0.355}, "dielectric-dependent hybrid": {"electrons": -0.021, "holes": -0.63}, "that hybrid with spin–orbit coupling": {"electrons": 0.104, "holes": -0.729}}, "calculated_alignment": "staggered (type II)", "layers": [{"material": "K₀.₅Na₀.₅TaO₃", "is_an_ordered_model_of_an_alloy": true, "strains_along_the_cell_vectors_in_the_plane_percent": [0.0, 0.0], "principal_strains_in_the_plane_percent": [0.0, 0.0], "strain_along_the_growth_percent": 1.03, "mean_bonds_A": {"Ta–O": 1.976}, "mean_B_O_B_angles_degrees": {"in the plane": 176.8, "across the plane": 177.8}, "electronic_permittivity_r2scan": 4.76, "share_of_exact_exchange": 0.21, "orbitals_of_the_edges_r2scan": {"valence": {"O 2p": 1.0}, "conduction": {"Ta 5d": 0.999}}, "gap_eV": {"r²SCAN": 2.736, "HSE06": 3.693, "dielectric-dependent hybrid": 4.089, "that hybrid with spin–orbit coupling": 3.946}, "structure_before_relaxing_A": {"symbols": ["O", "O", "O", "O", "O", "O", "O", "O", "O", "O", "O", "O", "Ta", "Ta", "Ta", "Ta", "K", "Na", "K", "Na"], "cell": [[5.567, 0.0, 0.0], [0.0, 5.567, 0.0], [0.0, 0.0, 7.873]], "positions": [[1.252575, 1.530925, -0.196823], [4.036075, 1.252575, 0.196823], [1.530925, 4.314425, -0.196823], [4.314425, 4.036075, 0.196823], [0.278353, 0.0, 1.96825], [2.505147, 2.7835, 1.96825], [1.252575, 1.530925, 4.133323], [4.036075, 1.252575, 3.739677], [1.530925, 4.314425, 4.133323], [4.314425, 4.036075, 3.739677], [-0.278353, 0.0, 5.90475], [3.061853, 2.7835, 5.90475], [0.0, 0.0, 0.0], [2.7835, 2.7835, 0.0], [0.0, 0.0, 3.9365], [2.7835, 2.7835, 3.9365], [2.7835, 0.0, 1.96825], [0.0, 2.7835, 1.96825], [2.7835, 0.0, 5.90475], [0.0, 2.7835, 5.90475]]}, "structure_after_relaxing_A": {"symbols": ["O", "O", "O", "O", "O", "O", "O", "O", "O", "O", "O", "O", "Ta", "Ta", "Ta", "Ta", "K", "Na", "K", "Na"], "cell": [[5.567, 0.0, 0.0], [0.0, 5.567, 0.0], [0.0, 0.0, 7.953786]], "positions": [[1.34385, 1.43965, 7.916644], [4.151273, 1.36775, -0.00194], [1.415727, 4.19925, 7.955727], [4.22315, 4.12735, 0.037143], [0.020175, 0.032599, 1.988447], [2.753797, 2.760869, 1.988447], [1.34385, 1.43965, 4.014036], [4.151273, 1.36775, 3.978834], [1.415727, 4.19925, 3.974953], [4.22315, 4.12735, 3.93975], [5.546825, -0.032599, 5.96534], [2.813203, 2.806131, 5.96534], [-0.0, 0.0, 0.0], [2.7835, 2.7835, 0.0], [-0.0, 0.0, 3.976893], [2.7835, 2.7835, 3.976893], [2.786238, -0.002711, 1.988447], [0.003369, 2.779999, 1.988447], [2.780762, 0.002711, 5.96534], [-0.003369, 2.787001, 5.96534]]}}, {"material": "AgTaO₃", "is_an_ordered_model_of_an_alloy": false, "strains_along_the_cell_vectors_in_the_plane_percent": [0.23, 0.23], "principal_strains_in_the_plane_percent": [0.23, 0.23], "strain_along_the_growth_percent": -0.08, "mean_bonds_A": {"Ta–O": 1.991}, "mean_B_O_B_angles_degrees": {"in the plane": 162.0, "across the plane": 161.7}, "electronic_permittivity_r2scan": 5.93, "share_of_exact_exchange": 0.169, "orbitals_of_the_edges_r2scan": {"valence": {"O 2p": 0.438, "Ag 4d": 0.557}, "conduction": {"Ta 5d": 1.0}}, "gap_eV": {"r²SCAN": 2.317, "HSE06": 3.428, "dielectric-dependent hybrid": 3.437, "that hybrid with spin–orbit coupling": 3.321}, "structure_before_relaxing_A": {"symbols": ["O", "O", "O", "O", "O", "O", "O", "O", "O", "O", "O", "O", "Ta", "Ta", "Ta", "Ta", "Ag", "Ag", "Ag", "Ag"], "cell": [[5.567, 0.0, 0.0], [0.0, 5.567, 0.0], [0.0, 0.0, 7.842991]], "positions": [[1.252575, 1.530925, -0.196088], [4.036075, 1.252575, 0.196088], [1.530925, 4.314425, -0.196088], [4.314425, 4.036075, 0.196088], [0.278331, 0.0, 1.960748], [2.505169, 2.7835, 1.960748], [1.530925, 1.252575, 4.117584], [4.314425, 1.530925, 3.725407], [1.252575, 4.036075, 4.117584], [4.036075, 4.314425, 3.725407], [-0.278331, 0.0, 5.882243], [3.061831, 2.7835, 5.882243], [0.0, 0.0, 0.0], [2.7835, 2.7835, 0.0], [0.0, 0.0, 3.921495], [2.7835, 2.7835, 3.921495], [2.7835, 0.0, 1.960748], [0.0, 2.7835, 1.960748], [2.7835, 0.0, 5.882243], [0.0, 2.7835, 5.882243]]}, "structure_after_relaxing_A": {"symbols": ["O", "O", "O", "O", "O", "O", "O", "O", "O", "O", "O", "O", "Ta", "Ta", "Ta", "Ta", "Ag", "Ag", "Ag", "Ag"], "cell": [[5.567, 0.0, 0.0], [0.0, 5.567, 0.0], [0.0, 0.1264, 7.847496]], "positions": [[1.236138, 1.672361, 7.624951], [4.019638, 1.237539, 0.222544], [1.547362, 4.455861, 7.624951], [4.330862, 4.021039, 0.222544], [0.315917, 0.0316, 1.961874], [2.467583, 2.8151, 1.961874], [1.547362, 1.300739, 4.146292], [4.330862, 1.609161, 3.701204], [1.236138, 4.084239, 4.146292], [4.019638, 4.392661, 3.701204], [5.251083, 0.0948, 5.885622], [3.099417, 2.8783, 5.885622], [0.0, 0.0, 0.0], [2.7835, 2.7835, 0.0], [0.0, 0.0632, 3.923748], [2.7835, 2.8467, 3.923748], [2.778934, 0.0316, 1.961874], [0.004566, 2.8151, 1.961874], [2.788066, 0.0948, 5.885622], [-0.004566, 2.8783, 5.885622]]}}], "superlattice": {"thicknesses_A": {"AgTaO₃": 21.6, "K₀.₅Na₀.₅TaO₃": 25.8}, "atoms_held": [1, 3, 6, 8, 11, 14, 17, 20, 23, 26, 29, 31, 34, 36, 39, 42, 45, 48, 51, 53, 56, 59, 63, 66, 70, 73, 76, 79, 82, 85, 89, 92, 95, 98, 102, 105, 108, 111, 115, 118], "structure_before_relaxing_A": {"symbols": ["O", "O", "O", "O", "O", "O", "O", "O", "O", "O", "O", "O", "O", "O", "O", "O", "O", "O", "O", "O", "O", "O", "O", "O", "O", "O", "O", "O", "O", "O", "O", "O", "O", "Ta", "Ta", "Ta", "Ta", "Ta", "Ta", "Ta", "Ta", "Ta", "Ta", "Ta", "Ag", "Ag", "Ag", "Ag", "Ag", "Ag", "Ag", "Ag", "Ag", "Ag", "Ag", "O", "O", "O", "O", "O", "O", "O", "O", "O", "O", "O", "O", "O", "O", "O", "O", "O", "O", "O", "O", "O", "O", "O", "O", "O", "O", "O", "O", "O", "O", "O", "O", "O", "O", "O", "O", "O", "O", "O", "Ta", "Ta", "Ta", "Ta", "Ta", "Ta", "Ta", "Ta", "Ta", "Ta", "Ta", "Ta", "Ta", "K", "K", "K", "Na", "Na", "Na", "K", "K", "K", "K", "Na", "Na", "Na"], "cell": [[5.567, 0.0, 0.0], [0.0, 5.567, 0.0], [0.0, 0.3476, 47.430418]], "positions": [[1.236138, 1.893561, 47.207874], [1.236138, 1.672361, 7.624951], [1.236138, 1.798761, 15.472447], [4.019638, 1.363939, 8.07004], [4.019638, 1.490339, 15.917536], [1.547362, 4.677061, 47.207874], [1.547362, 4.455861, 7.624951], [1.547362, 4.582261, 15.472447], [4.330862, 4.147439, 8.07004], [4.330862, 4.273839, 15.917536], [0.315917, 0.0316, 1.961874], [0.315917, 0.158, 9.80937], [0.315917, 0.2844, 17.656866], [2.467583, 2.8151, 1.961874], [2.467583, 2.9415, 9.80937], [2.467583, 3.0679, 17.656866], [1.547362, 1.300739, 4.146292], [1.547362, 1.427139, 11.993788], [1.547362, 1.553539, 19.841284], [4.330862, 1.609161, 3.701204], [4.330862, 1.735561, 11.5487], [4.330862, 1.861961, 19.396196], [1.236138, 4.084239, 4.146292], [1.236138, 4.210639, 11.993788], [1.236138, 4.337039, 19.841284], [4.019638, 4.392661, 3.701204], [4.019638, 4.519061, 11.5487], [4.019638, 4.645461, 19.396196], [5.251083, 0.0948, 5.885622], [5.251083, 0.2212, 13.733118], [3.099417, 2.8783, 5.885622], [3.099417, 3.0047, 13.733118], [3.099417, 3.1311, 21.580614], [0.0, 0.0, 0.0], [0.0, 0.1264, 7.847496], [0.0, 0.2528, 15.694992], [2.7835, 2.9099, 7.847496], [2.7835, 3.0363, 15.694992], [0.0, 0.0632, 3.923748], [0.0, 0.1896, 11.771244], [0.0, 0.316, 19.61874], [2.7835, 2.8467, 3.923748], [2.7835, 2.9731, 11.771244], [2.7835, 3.0995, 19.61874], [2.778934, 0.0316, 1.961874], [2.778934, 0.158, 9.80937], [2.778934, 0.2844, 17.656866], [0.004566, 2.8151, 1.961874], [0.004566, 2.9415, 9.80937], [0.004566, 3.0679, 17.656866], [2.788066, 0.0948, 5.885622], [2.788066, 0.2212, 13.733118], [5.562434, 2.8783, 5.885622], [5.562434, 3.0047, 13.733118], [5.562434, 3.1311, 21.580614], [1.34385, 1.78725, 23.531918], [1.34385, 1.78725, 31.485704], [1.34385, 1.78725, 39.43949], [4.151273, 1.71535, 23.56712], [4.151273, 1.71535, 31.520906], [4.151273, 1.71535, 39.474692], [4.151273, 1.71535, 47.428478], [1.415727, 4.54685, 23.571001], [1.415727, 4.54685, 31.524787], [1.415727, 4.54685, 39.478573], [4.22315, 4.47495, 23.606203], [4.22315, 4.47495, 31.559989], [4.22315, 4.47495, 39.513775], [4.22315, 4.12735, 0.037143], [0.020175, 0.380199, 25.557507], [0.020175, 0.380199, 33.511293], [0.020175, 0.380199, 41.465079], [2.753797, 3.108469, 25.557507], [2.753797, 3.108469, 33.511293], [2.753797, 3.108469, 41.465079], [1.34385, 1.78725, 27.583096], [1.34385, 1.78725, 35.536882], [1.34385, 1.78725, 43.490668], [4.151273, 1.71535, 27.547894], [4.151273, 1.71535, 35.50168], [4.151273, 1.71535, 43.455466], [1.415727, 4.54685, 27.544013], [1.415727, 4.54685, 35.497799], [1.415727, 4.54685, 43.451585], [4.22315, 4.47495, 27.50881], [4.22315, 4.47495, 35.462596], [4.22315, 4.47495, 43.416382], [5.546825, 0.315001, 21.580614], [5.546825, 0.315001, 29.5344], [5.546825, 0.315001, 37.488186], [5.546825, 5.882001, 45.441972], [2.813203, 3.153731, 29.5344], [2.813203, 3.153731, 37.488186], [2.813203, 3.153731, 45.441972], [0.0, 0.3476, 23.56906], [0.0, 0.3476, 31.522846], [0.0, 0.3476, 39.476632], [2.7835, 3.1311, 23.56906], [2.7835, 3.1311, 31.522846], [2.7835, 3.1311, 39.476632], [2.7835, 2.7835, -0.0], [0.0, 0.3476, 27.545953], [0.0, 0.3476, 35.499739], [0.0, 0.3476, 43.453525], [2.7835, 3.1311, 27.545953], [2.7835, 3.1311, 35.499739], [2.7835, 3.1311, 43.453525], [2.786238, 0.344889, 25.557507], [2.786238, 0.344889, 33.511293], [2.786238, 0.344889, 41.465079], [0.003369, 3.127599, 25.557507], [0.003369, 3.127599, 33.511293], [0.003369, 3.127599, 41.465079], [2.780762, 0.350311, 21.580614], [2.780762, 0.350311, 29.5344], [2.780762, 0.350311, 37.488186], [2.780762, 0.350311, 45.441972], [5.563631, 3.134601, 29.5344], [5.563631, 3.134601, 37.488186], [5.563631, 3.134601, 45.441972]]}, "structure_after_relaxing_A": {"symbols": ["O", "O", "O", "O", "O", "O", "O", "O", "O", "O", "O", "O", "O", "O", "O", "O", "O", "O", "O", "O", "O", "O", "O", "O", "O", "O", "O", "O", "O", "O", "O", "O", "O", "Ta", "Ta", "Ta", "Ta", "Ta", "Ta", "Ta", "Ta", "Ta", "Ta", "Ta", "Ag", "Ag", "Ag", "Ag", "Ag", "Ag", "Ag", "Ag", "Ag", "Ag", "Ag", "O", "O", "O", "O", "O", "O", "O", "O", "O", "O", "O", "O", "O", "O", "O", "O", "O", "O", "O", "O", "O", "O", "O", "O", "O", "O", "O", "O", "O", "O", "O", "O", "O", "O", "O", "O", "O", "O", "O", "Ta", "Ta", "Ta", "Ta", "Ta", "Ta", "Ta", "Ta", "Ta", "Ta", "Ta", "Ta", "Ta", "K", "K", "K", "Na", "Na", "Na", "K", "K", "K", "K", "Na", "Na", "Na"], "cell": [[5.567, 0.0, 0.0], [0.0, 5.567, 0.0], [0.0, 0.3476, 47.430418]], "positions": [[1.225706, 1.891144, 47.197533], [1.236138, 1.672361, 7.624951], [1.213832, 1.825754, 15.500156], [4.019638, 1.363939, 8.07004], [3.997817, 1.476511, 15.920322], [1.496817, 4.634162, 47.31081], [1.547362, 4.455861, 7.624951], [1.566322, 4.608266, 15.465608], [4.330862, 4.147439, 8.07004], [4.354039, 4.256416, 15.890084], [0.265537, 0.045562, 1.95743], [0.315917, 0.158, 9.80937], [0.272266, 0.262918, 17.651584], [2.52111, 2.751827, 1.961396], [2.467583, 2.9415, 9.80937], [2.510198, 3.142288, 17.647297], [1.56885, 1.269189, 4.141293], [1.547362, 1.427139, 11.993788], [1.51087, 1.587492, 19.701804], [4.358926, 1.628714, 3.730566], [4.330862, 1.735561, 11.5487], [4.297515, 1.846389, 19.462489], [1.212402, 4.053304, 4.107331], [1.236138, 4.210639, 11.993788], [1.228553, 4.344085, 19.84075], [3.993908, 4.408323, 3.696051], [4.019638, 4.519061, 11.5487], [4.007708, 4.65778, 19.483167], [5.256297, 0.074709, 5.885508], [5.251083, 0.2212, 13.733118], [3.089596, 2.878988, 5.884939], [3.099417, 3.0047, 13.733118], [2.962823, 3.082026, 21.597162], [0.00378, 0.057648, -0.011213], [0.0, 0.1264, 7.847496], [0.013331, 0.209742, 15.687925], [2.7835, 2.9099, 7.847496], [2.791386, 2.997573, 15.694042], [0.006132, 0.107289, 3.924162], [0.0, 0.1896, 11.771244], [0.005741, 0.270224, 19.615004], [2.783928, 2.886859, 3.919872], [2.7835, 2.9731, 11.771244], [2.775971, 3.059418, 19.613242], [2.778736, 0.061521, 1.945103], [2.778934, 0.158, 9.80937], [2.780142, 0.25894, 17.657083], [-0.006793, 2.852765, 1.933395], [0.004566, 2.9415, 9.80937], [-0.000851, 3.036528, 17.669956], [2.791863, 0.098284, 5.888264], [2.788066, 0.2212, 13.733118], [5.56229, 2.884866, 5.884211], [5.562434, 3.0047, 13.733118], [5.565096, 3.073773, 21.628542], [1.443324, 1.682077, 23.550886], [1.34385, 1.78725, 31.485704], [1.341632, 1.789447, 39.419278], [4.237028, 1.782771, 23.715256], [4.151273, 1.71535, 31.520906], [4.150311, 1.717692, 39.490679], [4.010733, 1.579189, 47.540328], [1.342105, 4.45393, 23.503366], [1.415727, 4.54685, 31.524787], [1.414771, 4.548764, 39.463964], [4.135221, 4.555982, 23.656653], [4.22315, 4.47495, 31.559989], [4.221152, 4.476673, 39.533024], [4.309079, 4.026379, 0.106431], [0.072376, 0.312029, 25.570615], [0.020175, 0.380199, 33.511293], [0.063599, 0.38316, 41.464493], [2.690172, 3.136441, 25.569481], [2.753797, 3.108469, 33.511293], [2.698015, 3.105801, 41.465372], [1.373757, 1.746675, 27.595098], [1.34385, 1.78725, 35.536882], [1.348629, 1.787095, 43.547612], [4.182184, 1.737842, 27.508965], [4.151273, 1.71535, 35.50168], [4.150508, 1.710076, 43.402769], [1.384301, 4.506562, 27.600494], [1.415727, 4.54685, 35.497799], [1.416103, 4.541454, 43.501758], [4.191858, 4.495015, 27.513797], [4.22315, 4.47495, 35.462596], [4.231702, 4.470793, 43.347999], [5.450803, 0.40621, 21.599589], [5.532702, 0.325886, 29.538952], [5.546825, 0.315001, 37.488186], [5.452683, 5.846712, 45.435825], [2.8309, 3.136892, 29.538569], [2.813203, 3.153731, 37.488186], [2.951101, 3.154413, 45.438752], [-0.005045, 0.3268, 23.586383], [0.0, 0.3476, 31.522846], [0.003502, 0.350224, 39.476579], [2.792575, 3.104378, 23.588812], [2.7835, 3.1311, 31.522846], [2.780243, 3.132338, 39.476394], [2.766949, 2.830943, -0.011518], [0.00146, 0.338011, 27.553241], [0.0, 0.3476, 35.499739], [0.001157, 0.370717, 43.452488], [2.778804, 3.126435, 27.554297], [2.7835, 3.1311, 35.499739], [2.796189, 3.152222, 43.450772], [2.784976, 0.338039, 25.581386], [2.786238, 0.344889, 33.511293], [2.789001, 0.348423, 41.461178], [0.009504, 3.122246, 25.576278], [0.003369, 3.127599, 33.511293], [0.016767, 3.147519, 41.460965], [2.77563, 0.293376, 21.617749], [2.78244, 0.345913, 29.538716], [2.780762, 0.350311, 37.488186], [2.776644, 0.383857, 45.417277], [5.557823, 3.130232, 29.541245], [5.563631, 3.134601, 37.488186], [5.557551, 3.226474, 45.414782]]}}, "run_times": ["r²SCAN relaxation of a strained layer in the DFT code, 4 runs (20 atoms): 20 to 49 s each on 16 vCPUs (AMD EPYC, Intel Xeon).", "r²SCAN bands and permittivity of a strained layer in the DFT code, 2 runs (20 atoms): 63 to 189 s each on 16 vCPUs (AMD EPYC).", "r²SCAN, HSE06, dielectric-dependent hybrid and spin–orbit levels of a strained layer in the DFT code, 2 runs (20 atoms): 129 to 303 s each on 16 vCPUs (Intel Xeon).", "r²SCAN relaxation of the superlattice (120 atoms): 329 s on 16 vCPUs (AMD EPYC)."]}